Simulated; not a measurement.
{"formula": "Ba2AgAl3Sn4", "space_group": "P-4m2", "property": "electric field gradients and quadrupole couplings", "method": {"name": "r²SCAN", "program": "dft", "known_error": "In our tests on 74 crystals, 83 quadrupole couplings of various elements lay typically 10% from the measured ones, and within 25% four times in five, though small ones can be far off."}, "notes": ["The gradients are for atoms at rest. Vzz is the tensor's principal value of largest size. A coupling is the size of eQVzz/h, for the isotope's tabulated quadrupole moment Q (Stone, IAEA, INDC(NDS)-0833, 2021). A site's number counts its element's sites in the structure's order.", "Spin–orbit coupling is left out, which can move the gradients at and beside Sn. In our tests it moved some heavy elements' by next to nothing, and Bi's in Bi₂Se₃ by over half."], "caution": "Some of these results are doubtful; see the notes after them.", "structure": {"cell": {"a": 4.979, "c": 10.976}, "sites": [["Ba", "2g", 0, 0.5, 0.2439], ["Ag", "1a", 0, 0, 0], ["Al", "1b", 0.5, 0.5, 0], ["Al", "2g", 0, 0.5, 0.6231], ["Sn", "1c", 0.5, 0.5, 0.5], ["Sn", "1d", 0, 0, 0.5], ["Sn", "2g", 0, 0.5, 0.8707]], "relaxed_in": "r²SCAN", "starting_structure": "a calculated one from the Alexandria database"}, "values": {"sites": {"Ba": {"Vzz_1e21_V_per_m2": -2.56, "asymmetry": 0.59, "isotope": "137Ba", "quadrupole_coupling_size_MHz": 14.6, "highest_NQR_line_MHz": 7.74}, "Ag": {"Vzz_1e21_V_per_m2": -2.61, "asymmetry": 0.0}, "Al1": {"Vzz_1e21_V_per_m2": -1.4, "asymmetry": 0.0, "Vzz_axis": "along c", "isotope": "27Al", "quadrupole_coupling_size_MHz": 4.95, "highest_NQR_line_MHz": 1.48}, "Al2": {"Vzz_1e21_V_per_m2": -0.87, "asymmetry": 0.2, "Vzz_axis": "along c (towards a neighbouring Sn)", "isotope": "27Al", "quadrupole_coupling_size_MHz": 3.09, "highest_NQR_line_MHz": 0.921}, "Sn1": {"Vzz_1e21_V_per_m2": -14.6, "asymmetry": 0.0}, "Sn2": {"Vzz_1e21_V_per_m2": -15.7, "asymmetry": 0.0}, "Sn3": {"Vzz_1e21_V_per_m2": -7.98, "asymmetry": 0.59}}}, "ground_state": {"method": "r²SCAN", "program": "dft", "energy_above_hull_meV_per_atom": 41, "magnetic_order": "none"}, "notes_on_the_results": {"notes": ["By Löwdin's projections, Al1's p orbital along the axis of Vzz holds 0.70 electrons, and the two across it 0.65 each on average; Al2's p orbital along the axis of Vzz holds 0.72 electrons, and the two across it 0.70 each on average. These counts move charge from anions to cations, so they compare only between sites with like neighbours, and to about 0.03 electron. In our tests an imbalance of under 0.2 electron followed the gradient poorly.", "At Ba, Ag, Sn1, Sn2 and Sn3, a coarser mesh of k-points may change the gradient by up to a quarter, or by 0.04 × 10²¹ V/m² where it is small."]}, "run_times": {"this_property": ["r²SCAN single point with electric field gradients (10 atoms, 1,440 k-points): 23 s on 16 vCPUs (AMD EPYC).", "r²SCAN single point with electric field gradients (10 atoms, 648 k-points): 57 s on 4 vCPUs (Intel Xeon).", "r²SCAN single point (10 atoms, 300 k-points): 33 s on 4 vCPUs (AMD EPYC).", "Together these used 12 vCPU-minutes."]}}